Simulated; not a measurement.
{"formula": "BaSrCuSi3", "space_group": "Fmmm", "property": "plasma frequency and Fermi velocity", "method": {"name": "r²SCAN", "program": "The DFT code and BoltzTraP2 26.3.1", "known_error": "In our tests on 28 metals, its plasma frequencies missed the measured ones by 13% in the median and were mostly too high, most of all in the magnets Fe and FeSn, at 1.7 and 2.6 times the measured."}, "notes": ["BoltzTraP2 interpolated the bands from 365 irreducible k-points. The sums over the Fermi surface are at 300 K, without spin–orbit coupling. The plasma frequency is Drude's, unscreened. All electrons are taken to have one mean free path λ, which isn't calculated. Correlations that make electrons heavier are left out."], "caution": "Some of these results are doubtful; see the notes after them.", "structure": {"cell": {"a": 8.244, "b": 9.677, "c": 14.436}, "sites": [["Ba", "8f", 0.25, 0.25, 0.25], ["Sr", "8h", 0, 0.2437, 0], ["Cu", "8i", 0, 0, 0.3347], ["Si", "8i", 0, 0, 0.1642], ["Si", "16n", 0.2462, 0, 0.4179]], "relaxed_in": "r²SCAN", "starting_structure": "a calculated one from the Open Quantum Materials Database"}, "values": {"plasma_frequency_eV": 1.17, "rms_fermi_velocity_1e5_m_per_s": 2.97, "resistivity_times_mean_free_path_1e-16_ohm_m2": 116, "lowest_plasma_frequency_eV": 0.91, "highest_plasma_frequency_eV": 1.49, "resistivity_times_mean_free_path_along_best_axis_1e-16_ohm_m2": 76.2, "resistivity_times_mean_free_path_along_worst_axis_1e-16_ohm_m2": 189}, "ground_state": {"method": "r²SCAN", "program": "dft", "energy_above_hull_meV_per_atom": 18, "magnetic_order": "none"}, "notes_on_the_results": {"notes": ["The plasma frequency is 1.49 eV along a, 1.01 along b and 0.91 along c, with a root mean square of 1.17. On their own k-mesh, these sums have 0.14 states per eV and atom at the Fermi level.", "The resistivity times λ is 76.2 × 10⁻¹⁶ Ω m² along a, 135 along b and 189 along c, with a harmonic mean of 116.", "In this method it has few carriers, whose number rests on a slight overlap of the bands, so these figures are only rough.", "The remaining notes are on the crystal's structure and ground state.", "Another structure of this formula, one from OQMD in space group Fmmm too but with its atoms arranged differently, lies 14 meV per atom below the crystal."]}, "run_times": {"this_property": ["r²SCAN single point with band energies, 5 runs (12 atoms, 144 k-points): from 11 s (bands at 58 k-points) to 17 s (bands at 365 k-points) on 16 vCPUs (AMD EPYC), summing to 70 s.", "BoltzTraP2, band interpolation and Boltzmann transport, 3 runs (12 atoms, 6 bands): from 3 s (58 irreducible k-points) to 3 s (365 irreducible k-points) on 4 vCPUs (AMD EPYC), summing to 9 s.", "Together these used 19 vCPU-minutes."]}}